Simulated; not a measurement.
{"subject": "Diffusion of one Al adatom on Al(111) with Pt in a quarter of its top layer", "series": ["Adatoms on Al(111) with Pt in a quarter of its top layer, in which the adatom changes", "Al adatoms on Al(111), with a solute in a quarter of its top layer, in which the solute changes"], "substrate": "The cell has Al₆₀Pt₄ and one adatom, in 11.28 × 11.28 Å at 60°, and is 22.4 Å high. It was cut from the fcc crystal (a = 3.990 Å in r²SCAN+rVV10), with close-packed rows along x, and its lowest 32 atoms are held. The added element's arrangement is a chosen model, p(2×2), and wasn't compared with others, such as mixed, clustered or misfitted ones. The clean slab was relaxed in each semilocal method, also from one random shake, which found nothing lower by over 0.02 eV. The lowest site's slab was also relaxed without its adatom. That found nothing lower in r²SCAN+rVV10. It ended under that clean slab, by 0.22 eV in RPBE (with atoms moved by up to 1.9 Å). So there adsorption energies count from that reconstructed layer, which this cell's size may select, and whose arrangement the site may or may not share. The clean surface's other values, the changes from it and the names of places are of the first structure. No other reconstruction was tried, whatever the real face does.", "method": {"r²SCAN+rVV10": "Plane-wave PAW in the DFT code, with a cutoff of 570 eV (the middle of a smooth one), 3 × 3 k-points centred on Γ, Gaussian smearing of 0.15 eV extrapolated to zero, and a dipole correction. Sites and saddles were run without spin, unless a test of each found a lower magnetic state. Each site and saddle is converged to 0.03 eV/Å on DFT's own forces, and each saddle's DFT curvature along its path is negative or nearly zero, unless a doubt says otherwise. Forces had an SCF tolerance of 1e-6 eV an atom, which is looser than the default. Each energy had the default, and the program's search for lower electronic states.", "PBEsol": "Converged in the same way at its own lattice constant (+0.6%), with a cutoff of 420 eV. r²SCAN+rVV10's points didn't give its barriers, so it had a search of its own, from those paths.", "RPBE": "Converged in the same way at its own lattice constant (+1.9%), with a cutoff of 420 eV. It had a search of its own, from r²SCAN+rVV10's paths.", "search": "The learned potential PET-MAD-S v1.6.0 and then PET-OMat-S v1.0.0, corrected to this case's 141 r²SCAN+rVV10 points, proposed the structures. From 9 unlike places it found 5 sites and traced 52 paths between sites, and 5 exchanges with one surface atom, of which DFT followed the lowest if it came within about 0.6 eV of the hops. Every energy here is DFT's, but which sites a saddle joins, and the stability of each point in other directions, rest on that corrected potential.", "left_out": "The energies have no zero-point or thermal part, and no spin–orbit coupling. The cell is neutral, and the surface has no defects but those named."}, "known_errors": ["No measurement on a strained, capped, alloyed or partly covered metal was compared. Against 87 measured barriers on flat faces, mostly of metals, r²SCAN+rVV10's median error is 26% (0.08 eV), more often too high than too low, which misses our mark of 20%. Between cases that share an adatom or a substrate and differ by over 0.1 eV, it has the right order in 169 of 186 pairs, with a mean error of 47% of the mean difference. The measurements have errors too, and those of different laboratories sometimes differ severalfold. On the 67 that all three have, the median errors are 25% in r²SCAN+rVV10, 26% in PBEsol and 19% in RPBE.", "Against 26 measured adsorption energies of metal atoms, nearly all on metals, r²SCAN+rVV10's median error is 26% (0.53 eV; always guessing the measured median gives 15%), and it binds too strongly in 21. That misses our mark of 10%.", "A harder search from other starts, begun on another potential, was made for 24 random cases of this sort. It changed none of 31 barriers by over 0.03 eV, and 2 more had a value in only one of the searches. Rearranged structures are only met by chance, and it met one over 0.1 eV below the usual search's lowest in 1 of those cases. In one its lowest site was 1.6 eV (20%) higher.", "In 15 random cases on flat metals, two more layers with a finer k-mesh and more vacuum changed barriers by a mean of 0.01 eV (2% of their mean size) and at most 0.03 eV, and adsorption energies by a mean of 0.04 eV (1% or less of their mean size) and at most 0.14 eV. In 1 case the larger cell gave no barrier. In one more the two cells' lowest sites were unlike structures, 2.8 eV apart.", "In 11 random cases on flat metals, a wider cell changed barriers by a mean of 0.01 eV (3% of their mean size) and at most 0.07 eV, and adsorption energies by a mean of 0.04 eV (1% of their mean size) and at most 0.11 eV. In one more the two cells' lowest sites were unlike structures, 1.1 eV apart."], "meanings": "An adsorption energy is from the clean slab and the free atom, and is negative where the atom binds. A barrier for hopping is the highest saddle on the lowest route that was found from the adatom's lowest site to a copy of it, less that site's energy. A structure counts as rearranged, and not as a site, if an atom of the slab has left its place, or if the adatom lies over 2 Å below where it would touch the slab from above (by covalent radii).", "doubts": ["Some of these results are doubtful; see the notes after them."], "energies_eV": {"barrier for hopping, in the easiest direction": {"PBEsol": 0.876}, "adsorption energy": {"r²SCAN+rVV10": -3.628}, "adsorption energy in the rearranged structure": {"r²SCAN+rVV10": -4.179}}, "not_found": ["The barrier for hopping in the easiest direction isn't given in r²SCAN+rVV10, as r²SCAN+rVV10's lowest route runs below the site from which it starts, by 0.15 eV on the corrected potential, so the atom may be trapped on the way. That route's top lies 0.94 eV above the site.", "The barrier for hopping in the easiest direction isn't given in RPBE, as RPBE's lowest route runs below the site from which it starts, by 0.12 eV on the corrected potential, so the atom may be trapped on the way. That route's top lies 0.78 eV above the site.", "The barrier for exchange with a surface atom isn't given in RPBE. Its saddle lies 0.06 eV above the lowest site, but it begins at another site, and in RPBE the lowest way to there that was traced takes about 0.10 eV.", "The barrier for exchange with a surface atom isn't given in r²SCAN+rVV10, as r²SCAN+rVV10's path falls into a lower well on the way, on the corrected potential.", "The barrier for exchange with a surface atom isn't given in PBEsol, as r²SCAN+rVV10's path falls into a lower well on the way, on the corrected potential.", "The adsorption energy isn't given in PBEsol, as the adatom seems to set off a change of the whole top layer, which the clean slab lacks.", "The adsorption energy isn't given in RPBE, as a site from another search is lower."], "sites_and_saddles_in_r²SCAN+rVV10": {"lowest site": {"nearest_neighbours_A": "1 Pt at 2.47, 1 Al at 2.55, 1 Al at 2.62", "height_over_the_clean_slab's_outermost_atom_A": 1.4, "most_displaced_atom_of_the_slab": "Pt, by 0.73 Å", "adatom's_Hirshfeld_moment_muB": 0.0, "change_in_the_work_function_eV": 0.01, "atoms_around_the_adatom_A": "Al 0.00 0.00 0.00; Pt 1.70 0.86 -1.57; Al -0.75 -2.22 -1.01; Al -2.33 0.59 -1.02; Al -0.25 2.53 -1.21; Al -0.37 -0.22 -2.96; Al 2.11 -1.70 -1.32"}, "saddle of the hop, whose barrier isn't given": {"energy_over_the_lowest_site_eV": 0.941, "nearest_neighbours_A": "1 Al at 2.57, 2 Al at 2.59", "height_over_the_clean_slab's_outermost_atom_A": 2.12, "most_displaced_atom_of_the_slab": "Pt, by 0.82 Å", "adatom's_Hirshfeld_moment_muB": 0.0, "change_in_the_work_function_eV": 0.11, "adatom's_rough_share_of_the_motion_along_the_path": 0.0, "atoms_around_the_adatom_A": "Al 0.00 0.00 0.00; Al 1.70 0.33 -1.90; Al -1.41 1.13 -1.86; Al -0.58 -1.72 -1.85; Pt -0.46 3.49 -2.40; Al -0.01 -0.09 -4.28"}, "saddle of the exchange, whose barrier isn't given": {"energy_over_the_lowest_site_eV": 0.145, "nearest_neighbours_A": "1 Pt at 2.51, 1 Al at 2.58, 1 Al at 2.59", "height_over_the_clean_slab's_outermost_atom_A": 1.3, "most_displaced_atom_of_the_slab": "Al, by 1.20 Å, with its neighbours 1 Pt at 2.50, 1 Al at 2.59, 1 Al at 2.63, 1 Al at 2.69 Å", "adatom's_Hirshfeld_moment_muB": 0.0, "change_in_the_work_function_eV": -0.01, "adatom's_rough_share_of_the_motion_along_the_path": 0.12, "atoms_around_the_adatom_A": "Al 0.00 0.00 0.00; Pt 1.89 0.94 -1.37; Al -2.06 1.14 -1.05; Al -0.49 -2.48 -0.55; Al 0.07 -0.30 -2.85; Al 2.14 -1.57 -1.09; Al 0.28 2.98 -1.25; Al -2.87 -1.54 -1.16"}, "other site 1": {"energy_over_the_lowest_site_eV": 0.018, "nearest_neighbours_A": "1 Pt at 2.48, 1 Al at 2.57, 1 Al at 2.60", "height_over_the_clean_slab's_outermost_atom_A": 1.34, "most_displaced_atom_of_the_slab": "Al, by 0.75 Å", "adatom's_Hirshfeld_moment_muB": 0.0, "change_in_the_work_function_eV": 0.03, "atoms_around_the_adatom_A": "Al 0.00 0.00 0.00; Pt 1.76 0.95 -1.47; Al -0.54 -2.30 -1.01; Al -2.26 0.86 -0.95; Al -0.31 -0.11 -2.86; Al -0.07 2.67 -1.09; Al 2.32 -1.61 -1.28; Al -3.34 -1.81 -1.28"}, "other site 2": {"energy_over_the_lowest_site_eV": 0.911, "place": "an hcp hollow (above an atom of the second layer)", "nearest_neighbours_A": "3 Al at 2.60", "height_over_the_clean_slab's_outermost_atom_A": 2.12, "most_displaced_atom_of_the_slab": "Pt, by 0.48 Å", "adatom's_Hirshfeld_moment_muB": 0.0, "change_in_the_work_function_eV": 0.12, "atoms_around_the_adatom_A": "Al 0.00 0.00 0.00; Al 1.66 0.52 -1.93; Al -0.38 -1.69 -1.93; Al -1.28 1.17 -1.93; Al 0.00 0.00 -4.32; Pt 3.29 -1.51 -2.40; Pt -2.95 -2.09 -2.40; Pt -0.33 3.60 -2.40"}, "rearranged structure": {"energy_over_the_lowest_site_eV": -0.552, "nearest_neighbours_A": "1 Pt at 2.54, 1 Al at 2.59, 1 Al at 2.72, 1 Al at 2.76, 1 Al at 2.78", "height_over_the_clean_slab's_outermost_atom_A": 0.35, "most_displaced_atom_of_the_slab": "Al, by 2.00 Å, with its neighbours 1 Pt at 2.55, 1 Al at 2.59, 1 Al at 2.61, 2 Al at 2.77, 1 Al at 2.81 Å", "adatom's_Hirshfeld_moment_muB": 0.0, "change_in_the_work_function_eV": -0.05, "atoms_around_the_adatom_A": "Al 0.00 0.00 0.00; Pt 2.08 -1.37 -0.49; Al -0.32 2.57 0.20; Al -2.23 -1.56 -0.03; Al -1.13 -0.08 -2.52; Al 0.28 -2.66 0.75; Al -2.70 1.22 -0.22; Al 1.71 -0.03 -2.60; Al 3.14 0.87 -0.26; Al 0.31 -2.55 -2.11; Al 0.39 2.38 -2.51"}}, "in_the_other_searches": {"PBEsol": {"lowest site": {"nearest_neighbours_A": "1 Pt at 2.53, 1 Al at 2.60, 1 Al at 2.63, 1 Al at 2.81", "size_of_the_adatom's_moment_muB": 0.0}, "saddle of the easiest hop": {"nearest_neighbours_A": "1 Al at 2.54, 1 Al at 2.56, 1 Al at 2.86, 1 Al at 2.91", "size_of_the_adatom's_moment_muB": 0.0}}, "RPBE": {"saddle of the easiest hop": {"nearest_neighbours_A": "1 Al at 2.57, 1 Al at 2.60", "size_of_the_adatom's_moment_muB": 0.0}}}, "clean_surface": {"work_function_eV": {"r²SCAN+rVV10": 4.16, "PBEsol": 4.12, "RPBE": 3.97}, "top_layer's_d_band_centre_from_the_Fermi_level_eV": {"r²SCAN+rVV10": {"Pt": -3.41}}}, "free_atom": {"moment_muB": {"r²SCAN+rVV10": 1.0, "PBEsol": 1.0, "RPBE": 1.0}}, "notes_on_the_results": {"doubts": ["In r²SCAN+rVV10 another search's lowest site relaxed into a rearranged structure, 0.55 eV under its own. So its barriers are those of a metastable adatom.", "The search in r²SCAN+rVV10, PBEsol and RPBE ended with a site or path that DFT hadn't converged and that might change a barrier.", "The search in RPBE stopped at its limit of paths or time, with rival routes untraced, so a barrier may be too high, and the direction that is called the easiest is only the easiest that was found.", "r²SCAN+rVV10 converged on a lower minimum than the one given, which the search's last paths don't include, so it may have missed a lower site.", "RPBE converged on a lower minimum than the one given, which the search's last paths don't include, so it may have missed a lower site.", "The search met a structure in which the atom has gone beneath the surface, or displaced or reacted with its atoms, and which is 0.55 eV lower in r²SCAN+rVV10, 0.17 eV lower in PBEsol and 0.36 eV lower in RPBE. So any barriers are those of a metastable adatom, and the barrier to that structure, which wasn't calculated, may be lower.", "In r²SCAN+rVV10 and RPBE a path between sites that is lower than the hop leads down into a rearranged structure, on the corrected potential. It wasn't counted as a hop, so the atom may well sink or react before it hops, and no rates are given.", "At the lowest site an atom far from the adatom has moved by 0.6 Å, so its energy probably depends on the cell's size.", "At the saddle of the hop an atom far from the adatom has moved by 0.5 Å, so its energy probably depends on the cell's size.", "At the other site 1 an atom far from the adatom has moved by 0.5 Å, so its energy probably depends on the cell's size."]}, "run_times": ["r²SCAN+rVV10 relaxation of a bulk metal in the DFT code (1 atoms): 7 s on 8 vCPUs (AMD EPYC).", "r²SCAN+rVV10 relaxation of a clean slab (64 atoms): 173 s on 16 vCPUs (AMD EPYC).", "search for sites and paths on the learned potential PET-MAD-S v1.6.0 (65 atoms): 1,563 s on 8 vCPUs (AMD EPYC).", "r²SCAN+rVV10 single points that steer the search in the DFT code, 14 runs (65 atoms): 8 to 20 s each on one H100.", "search for sites and paths on the learned potential PET-OMat-S v1.0.0, corrected to the DFT points so far, 2 runs (65 atoms): 1,343 to 1,761 s each on 8 vCPUs (AMD EPYC).", "search for sites and paths on the learned potential PET-OMat-S v1.0.0, corrected to the DFT points so far, 42 runs (65 atoms): 458 to 4,023 s each on 16 vCPUs (AMD EPYC, Intel Xeon).", "r²SCAN+rVV10 points that settle a minimum, and its search for lower states, in the DFT code, 8 runs (65 atoms): 28 to 40 s each on one H100.", "r²SCAN+rVV10 points that settle a saddle, and its search for lower states, in the DFT code, 17 runs (65 atoms): 29 to 52 s each on one H100.", "r²SCAN+rVV10 single point of a clean slab, with the search for lower states, in the DFT code, 2 runs (64 atoms): 22 to 26 s each on one H100.", "r²SCAN+rVV10 states of a free atom in the DFT code (1 atoms): 332 s on 8 vCPUs (AMD EPYC).", "PBEsol relaxation of a bulk metal in the DFT code (1 atoms): 5 s on 8 vCPUs (AMD EPYC).", "PBEsol relaxation of a clean slab, 3 runs (64 atoms): 11 to 23 s each on one H100.", "PBEsol single point of a clean slab, with the search for lower states, in the DFT code, 2 runs (64 atoms): 16 to 19 s each on one H100.", "PBEsol states of a free atom in the DFT code (1 atoms): 65 s on 8 vCPUs (AMD EPYC).", "PBEsol points that settle a saddle, and its search for lower states, in the DFT code, 16 runs (65 atoms): 19 to 41 s each on one H100.", "PBEsol points that settle a minimum, and its search for lower states, in the DFT code, 7 runs (65 atoms): 24 to 32 s each on one H100.", "PBEsol single points that steer the search in the DFT code, 13 runs (65 atoms): 8 to 21 s each on one H100.", "RPBE relaxation of a bulk metal in the DFT code (1 atoms): 6 s on 8 vCPUs (AMD EPYC).", "RPBE relaxation of a clean slab, 3 runs (64 atoms): 12 to 19 s each on one H100.", "RPBE single point of a clean slab, with the search for lower states, in the DFT code, 2 runs (64 atoms): 19 to 20 s each on one H100.", "RPBE states of a free atom in the DFT code (1 atoms): 41 s on 8 vCPUs (AMD EPYC).", "RPBE points that settle a saddle, and its search for lower states, in the DFT code, 20 runs (65 atoms): 19 to 40 s each on one H100.", "RPBE points that settle a minimum, and its search for lower states, in the DFT code, 9 runs (65 atoms): 21 to 38 s each on one H100.", "RPBE single points that steer the search in the DFT code, 17 runs (65 atoms): 10 to 23 s each on one H100.", "r²SCAN+rVV10 relaxation of a clean slab (64 atoms): 17 s on one H100."]}